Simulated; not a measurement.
{"material": "perovskite CaTiO₃ with 2 Pb for Ca in 8 formula units, with its cations in a quasi-random order, stress-free", "wanted": "its permittivity, soft modes and gap, as a capacitor's dielectric", "series": ["perovskite ATiO₃ with 2 Pb for A in 8 formula units, with its cations in a quasi-random order, stress-free: A changes", "perovskite CaTiO₃ with n times 1 Pb for Ca, with its cations in a quasi-random order, stress-free: the share changes"], "method": "Plane-wave PAW DFT in VASP 6.6.1 (a patched build, r10), at 0 K and without spin, in a neutral periodic cell, Ca₆Pb₂Ti₈O₂₄. It has a cutoff of 600 eV, mostly the GW potentials, a correction for Pulay stress, and 8 k-points, moved a quarter of a step off Γ. Its cations' order is the one in that cell whose pair correlations are nearest to a random alloy's. The learned potential PET-MAD searched for distortions from 34 shaken starts, and PBEsol relaxed its lowest 2 minima and went on from the lowest. As the cell repeats, its added Pb atoms form endless rows of sites under 4 Å apart. Each functional relaxed the atoms and the lattice itself, and went on downhill wherever a vibration at Γ was unstable, alone or with a strain, whose stiffness was taken from the learned potential. So only distortions with this cell's period were tried. Force constants are by central differences: along all 117 directions in PBEsol, and along the soft and polar ones (18 in r²SCAN+rVV10 and 18 in the LDA) in the others, with PBEsol's between the rest. Optical permittivities and Born charges are by perturbation theory, which VASP doesn't have for meta-GGAs. So each permittivity that is labelled r²SCAN+rVV10 has that functional's structure and forces, but PBEsol's optical part and Born charges on that structure. For fields of 1 MV/cm, the atoms are relaxed at fixed strain under the field's forces on their zero-field Born charges, with the symmetry that the field leaves. Gaps are on a finer mesh through Γ. A hybrid's is for the r²SCAN+rVV10 structure, as PBEsol's gap there plus the hybrid's change from it on a coarse mesh. The dielectric-dependent hybrid is PBE0 with its share of exact exchange set to 1 over PBEsol's mean optical permittivity there.", "definitions": "Permittivities are relative and at fixed strain, for one domain with classical ions at 0 K, and have no part from moving walls, hopping defects or carriers. a, b and c are the conventional axes of the ideal perovskite structure, as this cell deforms them. Where it shears them, values along a, b and c are along the three perpendicular directions that lie nearest to them. A mean is a third of the trace. A numerical range is for every force constant being 0.1 eV/Å² stiffer or softer, and a permittivity is given as over a value where a direction that carries a dipole is too flat to resolve. The permittivity between two fields is the change in electric displacement over the change in field, each applied to the relaxed cell. An axis's soft mode is the lowest transverse vibration that gives at least a tenth of the ions' permittivity along it, or else the one that gives most. Where several give about a tenth, a slight change in the forces can change which that is. A negative frequency is an imaginary one. A polar distortion is one that allows a polarisation which the ions on their ideal sites wouldn't, and may be only a dopant's off-centring. Shifts are from the nearest ideal sites, less the anions' mean shift. Their polarisation has no part from the electrons, and includes that of the atoms that move around a dopant or vacancy, which isn't ferroelectricity. Space groups hold within 0.012 Å, and coordinations are Hoppe's effective ones. A cell's framework is the bonds of the cations on Ti's sites, up to 1.3 times each one's mean length. The cell counts as its phase while it keeps most of the ideal framework's bonds, gains few others, and keeps roughly its shape, so it may be tilted, distorted, or rebuilt around a dopant.", "known_errors": ["Against measurements, where the first method is judged by marks that were set beforehand. In these checks alone, a cell with any polar distortion counts as having a 1/ε of 0, since none of the measured crystals is ferroelectric.", "1/ε of titanates and KTaO₃ at room temperature, in r²SCAN+rVV10, PBEsol and the LDA: 5 values are off by a mean 46%, 61% and 32%, or with signs −43%, −61% and −12% (mark 20%). That misses. Scored again afterwards, with each polar cell's own permittivity: 5 values are off by a mean 36%, 42% and 32%, or with signs −33%, −41% and −12%.", "1/ε of rutile, titanates and BaZrO₃ under 50 K, in r²SCAN+rVV10, PBEsol and the LDA: 6 values are off by a mean 32%, 49% and 31%, or with signs −27%, −49% and −2.7% (mark 20%). That misses.", "1/ε between undoped oxides or their axes, in r²SCAN+rVV10, PBEsol and the LDA: 20 changes are off by 23%, 24% and 26% of their mean size (mark 50%); the sign is right in 20, 20 and 20 of 20 (mark 80%). That passes. Scored again afterwards, with each polar cell's own permittivity: 20 changes are off by 24%, 26% and 26% of their mean size; the sign is right in 20, 19 and 20 of 20.", "1/ε with doping or alloying, in rutile, perovskites and MgO, where Al in rutile has only a sign, in r²SCAN+rVV10, PBEsol and the LDA: 7 changes are off by 132%, 122% and 136% of their mean size (mark 50%); the sign is right in 8, 5 and 7 of 10 (mark 80%). That misses. Scored again afterwards, with each polar cell's own permittivity: 7 changes are off by 62%, 72% and 63% of their mean size; the sign is right in 8, 6 and 7 of 10.", "Whether a crystal, alloy or strained film is ferroelectric when cold, in r²SCAN+rVV10, PBEsol and the LDA: it's right in 17, 15 and 17 of 19 (mark 80%). That passes.", "SrTiO₃'s permittivity between ±1 MV/cm at room temperature, from a fit that is probably extrapolated, and which of two directions in rutile a field lowers more, in r²SCAN+rVV10, PBEsol and the LDA: 1 value is off by 39%, 54% and 17%, or with signs 39%, 54% and 17% (mark 30%); the sign is right in 1, 1 and 1 of 1 (mark 100%). That misses.", "Undoped oxides' soft modes at room temperature, in r²SCAN+rVV10, PBEsol and the LDA: 11 values are off by a mean 17%, 27% and 15%, or with signs −14%, −27% and −9% (mark 15%). That misses.", "Undoped oxides' lattice constants at room temperature, in r²SCAN+rVV10, PBEsol and the LDA: 12 values are off by a mean 0.2%, 0.3% and 1.2%, or with signs −0.2%, −0.3% and −1.2% (mark 0.5%). That passes.", "Undoped oxides' optical permittivity, which for the first method is PBEsol's on its structure, in r²SCAN+rVV10, PBEsol and the LDA: 7 values are off by a mean 15%, 16% and 15%, or with signs 15%, 16% and 15% (mark 10%). That misses.", "Undoped oxides' gaps, mostly optical ones, in HSE06, the dielectric-dependent hybrid, r²SCAN+rVV10, PBEsol and the LDA: 18 values are off by a mean 8%, 6%, 29%, 42% and 40%, or with signs −2.6%, 3.0%, −29%, −42% and −40% (mark 10%); 11 changes are off by 38%, 20%, 38%, 48% and 43% of their mean size (mark 50%); the sign is right in 10, 11, 10, 9 and 10 of 11 (mark 80%). That passes.", "Undoped CaTiO₃'s permittivity in r²SCAN+rVV10 is about 290 to 590 along its axes, against a measured 170 at room temperature (quoted by Železný and others).", "A ferroelectric cell's permittivity is that of one frozen domain. So a dopant or strain that makes it more polar can lower it here, and yet raise it at room temperature, by bringing the Curie point nearer. No such permittivity has a check against measurements.", "A finer k-mesh moved a soft mode's force constant by up to 0.1 eV/Å² in rutile, anatase and SrTiO₃, which is about 3% of a permittivity of 100, and 30% of one of 1,000. Equivalent axes can differ by as much. Four cases were repeated whole on finer meshes, which moved their gaps by under 1%.", "In the first 63 repeats in Quantum ESPRESSO, with other potentials, PBEsol's 1/ε differed by a median 3%. Soft crystals differed more: KTaO₃'s permittivity was about 330 here and 2,500 there, and BaO's 109 and 75.", "A doped cell is one arrangement, and not an average over them. So the arrangement, and the cell's shape, can decide the sign of a change, and of a trend with the share.", "The learned potential slightly favours polar forms. Of the first 135 cells that were searched again from another seed, two ended lower, by 1 and 4 meV per formula unit. "], "doubts": ["Some of these results are doubtful; see the notes after them."], "static_permittivity_along_a_b_c": {"r²SCAN+rVV10": [201, 201, 41.4], "PBEsol": [236, 236, 40.6], "LDA": [196, 196, 45.5]}, "optical_permittivity_along_a_b_c": {"PBEsol on the r²SCAN+rVV10 structure": [6.46, 6.46, 5.99], "PBEsol": [6.44, 6.44, 5.96], "LDA": [6.55, 6.55, 6.17]}, "along b (the most polarisable axis in PBEsol)": {"static_permittivity's_numerical_range": {"r²SCAN+rVV10": [183, 225], "PBEsol": [210, 273], "LDA": [177, 220]}, "permittivity_between_fields_of_±1_MV_per_cm": {"r²SCAN+rVV10": 165, "PBEsol": 178, "LDA": 163}, "polarisation_gained_in_each_field_uC_per_cm2": {"r²SCAN+rVV10": [14.48, 14.48], "PBEsol": [15.64, 15.64], "LDA": [14.31, 14.31]}, "energy_stored_in_each_field_J_per_cm3": {"r²SCAN+rVV10": [6.6, 6.6], "PBEsol": [6.91, 6.91], "LDA": [6.56, 6.56]}}, "soft_mode_along_a_b_c_per_cm": {"r²SCAN+rVV10": [52, 52, 74], "PBEsol": [48, 48, 72], "LDA": [50, 50, 76]}, "its_share_of_the_ions'_permittivity": {"r²SCAN+rVV10": [0.24, 0.24, 0.14], "PBEsol": [0.29, 0.29, 0.14], "LDA": [0.26, 0.26, 0.11]}, "the_cell's_lowest_and_highest_optical_vibration_per_cm": {"PBEsol": [48, 808]}, "gap_eV": {"r²SCAN+rVV10": 2.41, "PBEsol": 2.05, "LDA": 1.95, "HSE06": 3.38, "dielectric-dependent hybrid": 3.38}, "dielectric-dependent_hybrid's_share_of_exact_exchange": 0.159, "space_group": {"r²SCAN+rVV10": "P4_2mc, with a polar distortion", "PBEsol": "P4_2mc, with a polar distortion", "LDA": "P4_2mc, with a polar distortion"}, "a_b_c_A": {"r²SCAN+rVV10": [3.833, 3.833, 3.899], "PBEsol": [3.826, 3.826, 3.901], "LDA": [3.795, 3.795, 3.843]}, "angles_deg": {"r²SCAN+rVV10": [90.0, 90.0, 90.0], "PBEsol": [90.0, 90.0, 90.0], "LDA": [90.0, 90.0, 90.0]}, "volume_per_formula_unit_A3": {"r²SCAN+rVV10": 57.29, "PBEsol": 57.11, "LDA": 55.34}, "mean_polar_shift_of_Ti_along_a_b_c_A": {"r²SCAN+rVV10": [0.0, 0.0, 0.173], "PBEsol": [0.0, 0.0, 0.181], "LDA": [0.0, 0.0, 0.154]}, "mean_angle_at_the_anions_that_join_octahedra_deg": {"r²SCAN+rVV10": 157.3, "PBEsol": 156.7, "LDA": 156.4}, "what_explains_them_in_r²SCAN+rVV10": {"by_element": {"Pb": {"mean_bond_A": 2.705, "shortest_bond_A": 2.427, "coordination": 9.9, "largest_shift_A": 0.08, "mean_PBEsol_born_charge_along_a_b_c_e": [3.42, 3.42, 3.76]}, "Ca": {"mean_bond_A": 2.479, "shortest_bond_A": 2.318, "coordination": 7.9, "largest_shift_A": 0.46, "mean_PBEsol_born_charge_along_a_b_c_e": [2.58, 2.58, 2.57]}, "Ti": {"mean_bond_A": 1.938, "shortest_bond_A": 1.824, "coordination": 5.5, "largest_shift_A": 0.19, "mean_PBEsol_born_charge_along_a_b_c_e": [6.65, 6.65, 5.77]}, "O": {"largest_shift_A": 0.41, "mean_PBEsol_born_charge_along_a_b_c_e": [-3.15, -3.15, -2.88]}}, "framework's_bonds": {"ideal": 48, "lost": 0, "new": 0}, "valence_edge": {"over_the_mean_potential_at_the_oxygen_cores_eV": 122.39, "elements'_shares": {"O": 0.73, "Pb": 0.23}}, "conduction_edge": {"over_the_mean_potential_at_the_oxygen_cores_eV": 124.8, "elements'_shares": {"Ti": 0.95}}}, "changes": {"from": "perovskite CaTiO₃, stress-free", "1000 over the mean static permittivity": {"r²SCAN+rVV10": 4.8, "PBEsol": 5.6, "LDA": 1.7, "methods_agree_on_the_sign": "yes", "note": "In PBEsol this change is only an estimate, since a direction in the cell that it's compared with is too flat to resolve. With a force constant of 0.02 eV/Å² there, 1000 over that cell's permittivity is 0.2, but it could be from 0 to 0.9."}, "the permittivity between fields of ±1 MV/cm along the most polarisable axis": {"r²SCAN+rVV10": -26.0, "PBEsol": -30.0, "LDA": 14.0, "methods_agree_on_the_sign": "no"}, "the gap, in eV": {"r²SCAN+rVV10": -0.43, "PBEsol": -0.38, "LDA": -0.47, "HSE06": -0.59, "dielectric-dependent hybrid": -0.48, "methods_agree_on_the_sign": "yes"}}, "r²SCAN+rVV10_structure": {"cell_A": [[7.666, 0.0, 0.0], [0.0, 7.666, 0.0], [0.0, 0.0, 7.798]], "fractional_positions": {"Pb": "0.0000 0.0000 0.9996; 0.0000 0.0000 0.4996", "Ca": "0.0000 0.5000 0.0045; 0.0000 0.5000 0.5487; 0.5000 0.0000 0.0487; 0.5000 0.0000 0.5045; 0.5000 0.5000 0.0244; 0.5000 0.5000 0.5244", "Ti": "0.2490 0.2589 0.2618; 0.2589 0.2490 0.7618; 0.2490 0.7411 0.2618; 0.2589 0.7510 0.7618; 0.7510 0.2589 0.2618; 0.7411 0.2490 0.7618; 0.7510 0.7411 0.2618; 0.7411 0.7510 0.7618", "O": "0.2929 0.2185 0.9914; 0.0000 0.2342 0.2089; 0.2832 0.0000 0.2765; 0.2185 0.2929 0.4914; 0.0000 0.2832 0.7765; 0.2342 0.0000 0.7089; 0.2929 0.7815 0.9914; 0.0000 0.7658 0.2089; 0.2334 0.5000 0.1935; 0.2185 0.7071 0.4914; 0.0000 0.7168 0.7765; 0.2855 0.5000 0.7759; 0.7071 0.2185 0.9914; 0.5000 0.2855 0.2759; 0.7168 0.0000 0.2765; 0.7815 0.2929 0.4914; 0.5000 0.2334 0.6935; 0.7658 0.0000 0.7089; 0.7071 0.7815 0.9914; 0.5000 0.7145 0.2759; 0.7666 0.5000 0.1935; 0.7815 0.7071 0.4914; 0.5000 0.7666 0.6935; 0.7145 0.5000 0.7759"}}, "notes_on_the_results": {"doubts": ["In r²SCAN+rVV10, PBEsol and the LDA the cell is polar, so its permittivity may be a frozen ferroelectric's, and far from that at room temperature."]}, "run_times": ["a search with the learned potential PET-MAD, 3 runs (20 to 40 atoms): 76 to 164 s each on 16 vCPUs (AMD EPYC, Intel Xeon).", "PBEsol relaxation in VASP, 3 runs (40 atoms): 291 to 523 s each on 32 vCPUs (AMD EPYC).", "PBEsol forces on displaced atoms in VASP, 3 runs (40 atoms): 910 to 2,107 s each on 32 vCPUs (AMD EPYC, Intel Xeon).", "r²SCAN+rVV10 relaxation in VASP (40 atoms): 983 s on 32 vCPUs (AMD EPYC).", "PBEsol permittivity and Born charges by perturbation theory in VASP, 2 runs (40 atoms): 1,596 to 2,025 s each on 32 vCPUs (AMD EPYC).", "r²SCAN+rVV10 forces on displaced atoms in VASP, 2 runs (40 atoms): 1,095 to 1,195 s each on 32 vCPUs (AMD EPYC).", "r²SCAN+rVV10 relaxation under constant forces in VASP, 2 runs (40 atoms): 1,097 to 1,736 s each on 32 vCPUs (AMD EPYC).", "r²SCAN+rVV10 levels on a fine mesh in VASP (40 atoms): 952 s on 32 vCPUs (AMD EPYC).", "PBEsol relaxation under constant forces in VASP (40 atoms): 643 s on 32 vCPUs (AMD EPYC).", "PBEsol levels on a fine mesh in VASP, 2 runs (40 atoms): 442 to 767 s each on 32 vCPUs (AMD EPYC).", "LDA relaxation in VASP (40 atoms): 580 s on 32 vCPUs (Intel Xeon).", "LDA forces on displaced atoms in VASP (40 atoms): 996 s on 32 vCPUs (AMD EPYC).", "LDA permittivity and Born charges by perturbation theory in VASP (40 atoms): 1,839 s on 32 vCPUs (AMD EPYC).", "LDA relaxation under constant forces in VASP (40 atoms): 702 s on 32 vCPUs (AMD EPYC).", "LDA levels on a fine mesh in VASP (40 atoms): 470 s on 32 vCPUs (AMD EPYC).", "HSE06 single point in VASP, 3 runs (20 to 40 atoms): 455 to 1,318 s each on 32 vCPUs (AMD EPYC, Intel Xeon).", "dielectric-dependent hybrid single point in VASP (40 atoms): 845 s on 32 vCPUs (Intel Xeon).", "PBEsol relaxation in VASP, 4 runs (20 atoms): 95 to 377 s each on 16 vCPUs (AMD EPYC, Intel Xeon).", "PBEsol forces on displaced atoms in VASP, 3 runs (20 atoms): 582 to 895 s each on 16 vCPUs (AMD EPYC).", "r²SCAN+rVV10 relaxation in VASP, 2 runs (20 atoms): 630 to 903 s each on 16 vCPUs (AMD EPYC).", "PBEsol permittivity and Born charges by perturbation theory in VASP, 2 runs (20 atoms): 872 to 1,710 s each on 16 vCPUs (AMD EPYC).", "r²SCAN+rVV10 forces on displaced atoms in VASP, 5 runs (20 atoms): 498 to 1,066 s each on 16 vCPUs (AMD EPYC, Intel Xeon).", "LDA relaxation in VASP, 2 runs (20 atoms): 141 to 854 s each on 16 vCPUs (AMD EPYC).", "LDA forces on displaced atoms in VASP, 3 runs (20 atoms): 151 to 1,448 s each on 16 vCPUs (AMD EPYC).", "PBEsol levels on a fine mesh in VASP, 2 runs (20 atoms): 107 to 129 s each on 16 vCPUs (Intel Xeon)."]}